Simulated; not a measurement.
{"formula": "ScGa5Al", "space_group": "P4/mmm", "property": "orbital make-up of the electronic states", "method": {"name": "r²SCAN, with Löwdin's projections of the states", "program": "our DFT code", "known_error": "In our tests on 61 crystals, our DFT code and VASP agreed within 0.05 eV on a centre and 1 point on a share nine times in ten, but another choice of orbitals often changes a share by 10 to 60% of itself, and typically moves a centre by 0.1 eV, or by 0.3 for an early metal's d and 0.7 for a metal's p."}, "notes": ["Our DFT code projects the states on free atoms' orbitals, made orthogonal by Löwdin's method, and our own script averages over energy, so counts and shares are approximate.", "A shell's centre is the mean energy of the middle 80% of its filled states, over all its element's atoms, and its marks are the means around their 10% and 90% points. Its count includes its share of the bonds, so a formally empty shell has one too.", "Energies are from the Fermi level, and states are counted down to −17 eV. A shell may have gaps between its marks, so its centre is a mean and needn't be a level. Weight in a distant band can pull a mark far out, and the centre too.", "Densities of states are of both spins, and are converged to about 5%, except beside narrow peaks and in dips. Those at the Fermi level are averaged over about 0.1 eV, so beside a steep edge they take in its tail.", "The rest of the states lies in shells that aren't named, such as most elements' outer s, or in no orbital, as between the atoms. Most metals' empty p shells aren't projected on, so their neighbours' counts and shares take in part of that weight.", "The d shell of Sc is wide enough to take in part of the neighbours' states, so its weight in the filled states and at the Fermi level can be too high."], "values": {"filled_shells": {"Sc 3d": {"electrons_per_atom": 2.0, "centre_eV": -2.6, "lower_mark_eV": -6.4, "upper_mark_eV": -0.5}, "Ga 4s": {"electrons_per_atom": 1.2, "centre_eV": -6.16, "lower_mark_eV": -10.0, "upper_mark_eV": -1.3}, "Ga 4p": {"electrons_per_atom": 2.0, "centre_eV": -3.95, "lower_mark_eV": -8.8, "upper_mark_eV": -0.9}, "Al 3p": {"electrons_per_atom": 2.1, "centre_eV": -5.42, "lower_mark_eV": -9.3, "upper_mark_eV": -1.8}}, "states_at_the_fermi_level_per_eV_per_atom": 0.34, "mean_states_per_eV_per_atom_in_ranges_from_the_fermi_level": {"−1.5 to 0 eV": 0.32, "−0.3 to 0 eV": 0.33, "0 to 0.3 eV": 0.4, "0 to 1.5 eV": 0.54}, "shares_at_the_fermi_level_percent": {"Ga 4p": 48, "Ga 4s": 23, "Sc 3d": 19, "Al 3p": 4, "the rest": 6}, "states_at_the_fermi_level_per_eV_per_atom_of_its_element": {"Sc 3d": 0.46, "Ga 4s": 0.11, "Ga 4p": 0.23, "Al 3p": 0.091}}, "structure": {"cell": {"a": 4.433, "c": 6.471}, "sites": [["Sc", "1a", 0, 0, 0], ["Ga", "1c", 0.5, 0.5, 0], ["Ga", "4i", 0, 0.5, 0.286], ["Al", "1b", 0, 0, 0.5]], "relaxed_in": "r²SCAN", "starting_structure": "a calculated one from the Alexandria database"}, "ground_state": {"method": "r²SCAN", "program": "our DFT code", "energy_above_hull_meV_per_atom": 99, "magnetic_order": "none"}, "notes_on_the_results": {"notes": ["Within 1.5 eV of the Fermi level the density of states, per eV and atom and averaged over about 0.1 eV, is highest (0.71) at +1.45 eV. Within 1.5 eV of the Fermi level it is lowest (0.26) at −0.40 eV."]}, "run_times": {"this_property": ["Our DFT code, r²SCAN single point with density of states (7 atoms, 384 k-points, 2,250-point k-mesh for the density of states): 35 s on 4 vCPUs (AMD EPYC)."]}}